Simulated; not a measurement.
{"formula": "TiC", "space_group": "Fm-3m", "property": "dilute substitutional solute", "of": {"solute": "Te"}, "method": {"name": "r²SCAN supercell, relaxed in a fixed cell and corrected for its strain", "program": "dft", "known_error": "In pure non-magnetic metals, plain r²SCAN missed 22 measured heats of solution by 0.13 eV on average and up to 0.5, 32 changes of volume by 0.6 Å³ and up to 3.8, with transition metals' the worst, and 18 bindings with a vacancy by 0.07 eV and up to 0.2, and all three heats at saturation were 0.3 to 0.7 eV too high; no compound was checked."}, "notes": ["One atom of Te took the place of one of C or Ti in a supercell of 72 atoms that repeats every 9.7 Å, and the atoms were relaxed in the fixed cell. Each of two unlike sites was calculated.", "No site between the atoms was calculated. Each relaxation kept its starting symmetry, so a lower form with less would have been missed. Zero-point motion and the entropy of vibrations are left out."], "caution": "Some of these results are doubtful; see the notes after them.", "values": {"replaces": "C", "heat_of_solution_from_its_element_eV": 4.89, "chemical_potential_of_the_replaced_atom_for_that_heat_from_its_element_eV": -0.93, "heat_of_solution_at_saturation_eV": 5.64, "change_of_volume_Å3_per_solute_atom": 21.2, "strongest_binding_with_a_neighbouring_vacancy_eV": 0.14, "that_vacancy_is_of": "C"}, "structure": {"cell": {"a": 4.328}, "sites": [["Ti", "4a", 0, 0, 0], ["C", "4b", 0.5, 0.5, 0.5]], "relaxed_in": "r²SCAN", "starting_structure": "a measured one from the Crystallography Open Database"}, "ground_state": {"method": "r²SCAN", "program": "dft", "energy_above_hull_meV_per_atom": 0, "magnetic_order": "none"}, "notes_on_the_results": {"notes": ["Its heat of solution on C is 4.89 eV, counted from trigonal Te (space group P3_121). That is for the growth of the host that favours the solute most, with a chemical potential, counted from the element at 0 K, of −0.93 eV for C, in equilibrium with solid Ti₆C₅ from Alexandria. It would be 6.39 eV on Ti, in the growth that favours each. So those differences aren't site preferences. In a growth in which the host is poorest in C, the Te prefers the site of C to that of Ti by 2.43 eV. In a growth in which the host is poorest in Ti, the Te prefers the site of C to that of Ti by 0.56 eV. At saturation the heat on C is 5.64 eV, with chemical potentials, counted from the elements at 0 K, of −0.75 eV for Te and −0.93 eV for C, in equilibrium with solid Ti₆C₅ from Alexandria and solid Ti₅Te₈ from the Materials Project. That heat depends on how stable solid Ti₆C₅ really is, for which only a predicted structure was used. The higher that is, the less dissolves.", "Relaxing moves the nearest atoms: 6 Ti by 0.27 Å outwards on average. By the cell's stress and the host's bulk modulus, each atom of Te would swell the crystal by 21.2 Å³, or 209% of a mean atom's volume. For the fixed cell's strain, 0.33 eV has been taken off its energy there. For so large a misfit, larger cells changed the heats by up to 0.2 eV in our tests. No moment was put on the solute.", "Its binding energy with a vacancy of C at 3.06 Å is 0.14 eV, so they attract. There the Te, which is on C, moves 0.10 Å towards the empty site. That is counted from the solute and the vacancy in cells of their own, with every cell corrected for its strain. A lone vacancy takes −0.22 eV on C and 8.36 eV on Ti, in the growth for which the heat of solution is given.", "With a vacancy of Ti at 2.16 Å, the Te moves over half way into the empty site, and the cell lies 7.34 eV under the two apart. That can part into other defects than those two, so it isn't counted as a binding, though it may be bound."]}, "run_times": {"this_property": ["Choice of a supercell: 4 s on 16 vCPUs (Intel Xeon).", "r²SCAN single point, 3 runs (2 atoms, 7,776 k-points): 40 to 48 s each on 4 vCPUs, summing to 2.3 min.", "r²SCAN single point, 12 runs: from 25 s (71 atoms, 3×3×3 k-mesh, spin-polarised) to 5.0 min (71 atoms, 6×6×6 k-mesh) on 16 vCPUs, summing to 19 min.", "r²SCAN relaxation in a fixed cell, 12 runs (3×3×3 k-mesh): from 17 s (72 atoms, 4 steps) to 3.1 min (71 atoms, 14 steps) on 16 vCPUs (AMD EPYC), summing to 9.4 min.", "Together these used 7.8 vCPU-hours.", "Its runs, timed or not, include those on the perfect crystal, but not any shared ones behind its elements' energies and its competing phases."]}}